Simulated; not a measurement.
{"material": "amorphous Al₇₇B₁₅Na₈ oxide", "family": "silicate glasses and oxynitrides", "design": {"base": "Al", "second": "B", "second_percent": 15, "third": "Na", "third_percent": 8, "fourth": null, "fourth_percent": 0, "nitrogen": 0}, "nominal_atomic_percent": {"Al": 31.82, "B": 6.2, "Na": 3.31, "O": 58.68}, "method": "One cell of this glass, which learned potentials quenched from the melt and DFT then relaxed. One cell's values scatter about the glass's. Springs kept the hot anions from pairing. So fast a quench leaves more disorder than a real glass has, and the composition may really crystallise or unmix. VASP then calculated the cells in r²SCAN+rVV10 at one k-point, without spin. A cell counts as relaxed if no force is over 0.15 eV/Å. A learned potential proposes how the ions follow a strain or a field, and directions in which it slides are pinned. That can leave one cell's modulus a fifth too high. The moduli are Voigt's averages, an upper bound. Neighbours are counted within 1.32 times the cation's usual distance to its three nearest anions, and their means are over the cations. The mean bond length averages each kind of bond's median. The formation energy is from the elements' crystals and molecules, whose runs had their own cutoff and k-meshes, with no correction. The electrons' responses are plain r²SCAN's. The spectrum is of independent electrons on a finer mesh, with the empty bands raised by HSE06's shift. Tauc's line is fitted where α is 30,000 to 200,000 per cm, and no gap is given where it ends well below the cells' lowest transitions. The index is at 633 nm, from ε∞ in a finite field, with that spectrum's dispersion.", "check_against_measurements": {"summary": "Against measurements on dense films and bulk glasses of oxides and oxynitrides, this method's mean error, and its root-mean-square error in a change, were: density 1% low and 5% (45 cases); Young's modulus 18% low and 21% (29 cases); index 1% high and 3% (34 cases); dielectric constant κ 3% low and 37% (76 cases); Tauc gap 13% low and 23% (31 cases, and 1 with no value). Over amorphous materials of all sorts, they were 1% high and 2% for 50 bond lengths, and 1% high and 13% for 53 coordination numbers. No formation energy or thermal conductivity was compared.", "properties": {"density": {"bar": "met", "least_change_taken_as_resolved": "12%"}, "Young's modulus": {"bar": "missed, with an error in a change of 21% (23% among films), against a bar of 11% and 64% for predicting no change", "least_change_taken_as_resolved": "26%"}, "refractive index": {"bar": "missed, with an error in a change of 4.1% among films, against a bar of 3.5% and 19% for predicting no change", "least_change_taken_as_resolved": "7%"}, "dielectric constant κ": {"bar": "missed, with an error in a change of 37% (45% among films), against a bar of 15% and 90% for predicting no change", "least_change_taken_as_resolved": "57%"}, "Tauc gap": {"bar": "missed, with an error in a change of 23%, against a bar of 9% and 39% for predicting no change", "least_change_taken_as_resolved": "26%"}, "mean bond length": {"bar": "missed, with an error in a change of 2.7% among films, against a bar of 2% and 22% for predicting no change", "least_change_taken_as_resolved": "4%"}, "mean coordination number": {"bar": "missed, with an error in a change of 13% (15% among films), against a bar of 10% and 69% for predicting no change", "least_change_taken_as_resolved": "17%"}}}, "atoms_in_the_cell": {"Al": 31, "B": 6, "Na": 3, "O": 57}, "density_g_per_cm3": 3.012, "youngs_modulus_gpa": 126.947, "mean_coordination": 4.525, "mean_bond_length_angstrom": 1.817, "formation_energy_ev_per_atom": -3.047, "bulk_modulus_gpa": 98.69, "shear_modulus_gpa": 49.372, "failures": [], "structure_from_the_learned_potential": {"cubic_cell_side_angstrom": 10.127, "positions_angstrom": {"Al": [[1.668, 4.092, 2.316], [2.219, 0.562, 5.745], [3.686, 8.568, 6.031], [3.78, 3.004, 9.322], [1.16, 8.056, 7.613], [6.246, 8.908, 7.474], [6.352, 3.802, 5.059], [8.295, 7.77, 9.253], [4.393, 4.191, 7.021], [2.155, 8.354, 0.375], [5.354, 0.349, 2.989], [6.737, 5.834, 2.951], [0.486, 5.526, 0.36], [6.026, 8.234, 4.494], [1.765, 3.902, 5.018], [1.992, 0.655, 8.858], [6.223, 4.424, 0.358], [8.488, 7.12, 6.441], [0.442, 1.5, 3.579], [9.677, 5.598, 3.105], [3.899, 5.687, 1.086], [3.948, 5.722, 4.239], [2.533, 0.986, 1.532], [3.953, 2.547, 3.883], [9.615, 0.336, 0.814], [9.265, 3.449, 5.94], [8.638, 4.706, 8.168], [3.824, 7.0, 8.452], [4.603, 1.387, 6.759], [1.53, 4.901, 7.739], [7.306, 0.886, 5.577]], "B": [[9.574, 7.496, 1.108], [3.808, 8.133, 2.511], [9.532, 1.889, 8.556], [6.276, 2.181, 1.94], [6.366, 5.443, 7.887], [9.756, 9.488, 5.325]], "Na": [[6.749, 1.143, 9.389], [8.666, 3.017, 2.464], [8.454, 8.977, 3.075]], "O": [[6.164, 0.89, 1.513], [6.94, 8.076, 6.077], [2.067, 8.979, 8.835], [9.367, 0.831, 2.47], [0.833, 3.989, 6.467], [8.975, 1.497, 9.752], [0.155, 4.939, 8.869], [4.894, 8.757, 3.013], [6.175, 0.512, 6.94], [0.54, 1.303, 8.127], [4.44, 7.345, 5.067], [6.928, 3.094, 1.187], [9.562, 7.762, 7.877], [3.296, 4.09, 3.246], [1.493, 2.258, 2.284], [1.121, 5.101, 3.822], [6.145, 4.721, 6.62], [1.99, 8.854, 6.279], [5.586, 5.057, 4.064], [4.534, 8.377, 7.583], [2.927, 1.065, 7.365], [1.247, 0.103, 0.598], [10.044, 2.889, 4.454], [2.911, 8.937, 1.85], [9.66, 7.228, 2.475], [8.799, 6.492, 0.306], [8.928, 2.902, 7.761], [4.952, 2.638, 8.057], [4.502, 4.064, 0.358], [9.034, 8.785, 0.618], [8.79, 5.224, 6.401], [7.624, 2.643, 5.424], [7.426, 6.479, 7.976], [5.797, 2.443, 3.235], [5.858, 5.79, 1.392], [3.99, 0.076, 5.409], [3.637, 6.735, 2.659], [0.824, 7.272, 0.492], [8.12, 4.914, 3.519], [2.389, 2.179, 4.856], [3.086, 1.563, 10.033], [0.744, 0.103, 4.697], [2.927, 4.014, 8.191], [7.071, 8.958, 8.95], [7.004, 4.485, 8.921], [4.845, 2.758, 5.521], [9.611, 8.142, 5.32], [8.857, 0.213, 5.867], [7.067, 7.405, 3.46], [6.527, 10.072, 4.277], [3.558, 7.144, 0.028], [3.255, 4.88, 5.704], [2.173, 6.581, 7.753], [2.208, 4.997, 0.884], [10.083, 4.519, 1.697], [3.757, 1.124, 2.796], [4.982, 5.707, 8.236]]}}, "structure_relaxed_by_dft": {"cubic_cell_side_angstrom": 10.124, "positions_angstrom": {"Al": [[1.673, 4.085, 2.312], [2.224, 0.568, 5.738], [3.668, 8.558, 6.022], [3.779, 3.0, 9.322], [1.156, 8.052, 7.617], [6.23, 8.914, 7.481], [6.35, 3.8, 5.052], [8.287, 7.77, 9.255], [4.39, 4.189, 7.016], [2.149, 8.357, 0.375], [5.359, 0.353, 2.992], [6.734, 5.829, 2.954], [0.475, 5.522, 0.366], [6.022, 8.236, 4.499], [1.761, 3.894, 5.023], [1.996, 0.657, 8.847], [6.223, 4.432, 0.359], [8.48, 7.122, 6.434], [0.438, 1.5, 3.577], [9.68, 5.594, 3.128], [3.889, 5.68, 1.088], [3.945, 5.719, 4.232], [2.533, 0.973, 1.534], [3.954, 2.551, 3.878], [9.607, 0.34, 0.817], [9.26, 3.455, 5.938], [8.628, 4.724, 8.163], [3.82, 6.999, 8.452], [4.606, 1.389, 6.754], [1.528, 4.897, 7.747], [7.313, 0.888, 5.58]], "B": [[9.57, 7.492, 1.113], [3.814, 8.134, 2.507], [9.529, 1.895, 8.547], [6.284, 2.181, 1.937], [6.362, 5.436, 7.878], [9.756, 9.481, 5.322]], "Na": [[6.751, 1.168, 9.375], [8.661, 3.01, 2.482], [8.438, 8.968, 3.052]], "O": [[6.172, 0.887, 1.51], [6.929, 8.082, 6.088], [2.073, 8.977, 8.833], [9.355, 0.833, 2.475], [0.834, 3.986, 6.473], [8.975, 1.496, 9.746], [0.151, 4.937, 8.868], [4.903, 8.757, 3.011], [6.174, 0.514, 6.936], [0.545, 1.306, 8.114], [4.434, 7.34, 5.059], [6.932, 3.101, 1.186], [9.553, 7.776, 7.877], [3.307, 4.092, 3.221], [1.492, 2.253, 2.284], [1.133, 5.098, 3.831], [6.146, 4.713, 6.612], [1.976, 8.855, 6.281], [5.581, 5.051, 4.058], [4.522, 8.375, 7.577], [2.936, 1.058, 7.362], [1.239, 0.098, 0.6], [10.045, 2.891, 4.456], [2.92, 8.943, 1.839], [9.658, 7.216, 2.481], [8.791, 6.483, 0.305], [8.922, 2.909, 7.755], [4.949, 2.64, 8.052], [4.504, 4.066, 0.354], [9.026, 8.784, 0.622], [8.796, 5.231, 6.384], [7.627, 2.642, 5.417], [7.444, 6.463, 7.971], [5.802, 2.437, 3.237], [5.856, 5.796, 1.394], [3.99, 0.068, 5.4], [3.633, 6.734, 2.655], [0.825, 7.267, 0.494], [8.115, 4.906, 3.522], [2.395, 2.182, 4.856], [3.082, 1.557, 10.029], [0.751, 0.108, 4.692], [2.925, 4.012, 8.195], [7.045, 8.941, 8.964], [6.998, 4.477, 8.92], [4.845, 2.753, 5.516], [9.598, 8.131, 5.312], [8.862, 0.212, 5.871], [7.064, 7.392, 3.48], [6.536, 10.069, 4.278], [3.552, 7.14, 0.031], [3.259, 4.87, 5.695], [2.173, 6.575, 7.75], [2.201, 4.986, 0.871], [10.082, 4.518, 1.713], [3.761, 1.129, 2.791], [4.976, 5.71, 8.222]]}}, "run_times": ["melt and quench on the learned potential PET-MAD-S 1.6 (with VASP's single points, to correct its pressure), 6 runs (97 to 101 atoms): 4,922 to 10,491 s each on 4 vCPUs (AMD EPYC).", "r²SCAN+rVV10 relaxation in VASP, 6 runs (97 to 101 atoms): 291 to 474 s each on 16 vCPUs (AMD EPYC).", "r²SCAN response to a field in VASP, 4 runs (97 to 101 atoms): 482 to 1,374 s each on 16 vCPUs (AMD EPYC, Intel Xeon).", "r²SCAN+rVV10 force constants in VASP, 4 runs (97 to 101 atoms): 726 to 848 s each on 16 vCPUs (AMD EPYC, Intel Xeon).", "r²SCAN+rVV10 elastic constants in VASP, 6 runs (97 to 101 atoms): 511 to 1,483 s each on 16 vCPUs (AMD EPYC, Intel Xeon).", "HSE06 levels in VASP, 4 runs (97 to 101 atoms): 45 to 123 s each on 16 vCPUs (AMD EPYC, Intel Xeon).", "r²SCAN optical spectrum in VASP, 4 runs (97 to 101 atoms): 295 to 608 s each on 16 vCPUs (AMD EPYC, Intel Xeon)."]}